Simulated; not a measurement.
{"formula": "Ga4Sb2O9", "space_group": "Pbam", "property": "electric field gradients and quadrupole couplings", "method": {"name": "r²SCAN", "program": "dft", "known_error": "In our tests on 74 crystals, 83 quadrupole couplings of various elements lay typically 10% from the measured ones, and within 25% four times in five, though small ones can be far off."}, "notes": ["The gradients are for atoms at rest. Vzz is the tensor's principal value of largest size. A coupling is the size of eQVzz/h, for the isotope's tabulated quadrupole moment Q (Stone, IAEA, INDC(NDS)-0833, 2021). A site's number counts its element's sites in the structure's order.", "Spin–orbit coupling is left out, which can move the gradients at and beside Sb. In our tests it moved some heavy elements' by next to nothing, and Bi's in Bi₂Se₃ by over half.", "The remaining notes are on the crystal's structure and ground state.", "The gap in r²SCAN is typically 20 to 30% too narrow, by our tests."], "caution": "Some of these results are doubtful; see the notes after them.", "values": {"sites": {"Ga1": {"Vzz_1e21_V_per_m2": 2.53, "asymmetry": 0.72, "isotope": "69Ga", "quadrupole_coupling_size_MHz": 10.4, "highest_NQR_line_MHz": 5.66}, "Ga2": {"Vzz_1e21_V_per_m2": -6.25, "asymmetry": 0.06, "isotope": "69Ga", "quadrupole_coupling_size_MHz": 25.8, "highest_NQR_line_MHz": 12.9}, "Sb": {"Vzz_1e21_V_per_m2": -35.7, "asymmetry": 0.09, "Vzz_axis": "at 51° to its shortest bond (to O)", "isotope": "121Sb", "quadrupole_coupling_size_MHz": 469, "highest_NQR_line_MHz": 141}, "O1": {"Vzz_1e21_V_per_m2": 12.1, "asymmetry": 0.1, "isotope": "17O", "quadrupole_coupling_size_MHz": 7.5, "highest_NQR_line_MHz": 2.24}, "O2": {"Vzz_1e21_V_per_m2": -7.81, "asymmetry": 0.56, "isotope": "17O", "quadrupole_coupling_size_MHz": 4.83, "highest_NQR_line_MHz": 1.38}, "O3": {"Vzz_1e21_V_per_m2": -4.25, "asymmetry": 0.96, "isotope": "17O", "quadrupole_coupling_size_MHz": 2.63, "highest_NQR_line_MHz": 0.7}, "O4": {"Vzz_1e21_V_per_m2": -8.6, "asymmetry": 0.69, "isotope": "17O", "quadrupole_coupling_size_MHz": 5.32, "highest_NQR_line_MHz": 1.48}}}, "structure": {"cell": {"a": 8.041, "b": 8.121, "c": 5.875}, "sites": [["Ga", "4e", 0, 0, 0.2418], ["Ga", "4g", 0.1523, 0.3391, 0], ["Sb", "4h", 0.1855, 0.6727, 0.5], ["O", "2c", 0, 0.5, 0], ["O", "4g", 0.1274, 0.9013, 0], ["O", "4h", 0.1431, 0.9221, 0.5], ["O", "8i", 0.1406, 0.2033, 0.2588]], "relaxed_in": "r²SCAN", "starting_structure": "a guess, made by putting other elements into another crystal's structure, and relaxing or resizing it with learned potentials"}, "ground_state": {"method": "r²SCAN", "program": "dft", "energy_above_hull_meV_per_atom": 0, "magnetic_order": "none"}, "notes_on_the_results": {"notes": ["Among the atoms of Sb, Vzz lies along 2 different directions.", "By Löwdin's projections, Sb's p orbital along the axis of Vzz holds 0.82 electrons, and the two across it 0.49 each on average. These counts move charge from anions to cations, so they compare only between sites with like neighbours, and to about 0.03 electron. In our tests such counts followed large changes of a gradient, but not always those of about 10%.", "Where the asymmetry is near 1, Vzz's sign and axis say little."]}, "run_times": {"this_property": ["r²SCAN single point with electric field gradients (30 atoms, 120 k-points): 14 s on 16 vCPUs (AMD EPYC).", "r²SCAN single point (30 atoms, 120 k-points): 18 s on 16 vCPUs (AMD EPYC).", "Together these used 8.5 vCPU-minutes."]}}